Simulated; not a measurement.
{"formula": "ScRhGa3", "space_group": "Pm-3m", "property": "Bader charges", "method": {"name": "r²SCAN, with Bader's analysis of the density", "program": "our DFT code", "known_error": "In our tests on over 100 crystals, our DFT code's and VASP's mean charges of an element differed by 0.01 e in the median, and by about 0.3 e at most, in perchlorates, where our DFT code's match a calculation with all the electrons."}, "notes": ["Sites are numbered by element in the order of the structure's list, and are given only where an element's atoms differ by 0.05 e or more.", "A Bader charge is not an oxidation state: in a salt it's usually smaller, and in an alloy it also counts how the atoms share the space.", "Our own script averages the atoms' charges, and gives any maximum of the density on a bond between two like atoms of a non-metal or metalloid to those atoms.", "Electrons between the atoms, as in an electride, count as an atom's unless the density has a maximum there."], "values": {"mean_charges_e": {"Sc": 1.49, "Rh": -1.14, "Ga": -0.12}, "charges_of_unlike_sites_e": {"Ga1": -0.58, "Ga2": -0.06}, "mean_basin_volumes_Å3": {"Sc": 11.1, "Rh": 19.3, "Ga": 16.6}}, "structure": {"cell": {"a": 6.219}, "sites": [["Sc", "3c", 0, 0.5, 0.5], ["Rh", "3d", 0.5, 0, 0], ["Ga", "1b", 0.5, 0.5, 0.5], ["Ga", "8g", 0.2175, 0.2175, 0.2175]], "relaxed_in": "r²SCAN", "starting_structure": "a calculated one, made by putting other elements into a structure from the Materials Project or the Crystallography Open Database and relaxing it with the learned potential PET-OMat"}, "ground_state": {"method": "r²SCAN", "program": "our DFT code", "energy_above_hull_meV_per_atom": 18, "magnetic_order": "none"}, "run_times": {"this_property": ["Our DFT code, r²SCAN single point with Bader charges (15 atoms, 500 k-points): 44 s on 4 vCPUs (AMD EPYC)."]}}